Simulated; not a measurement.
{"formula": "MnV3O9", "space_group": "C2/c", "property": "band gap and magnetic moments under pressure", "method": {"name": "r²SCAN+U (U = 1.7 eV on Mn and 1 eV on V), from cells of slightly less and more volume with the shape and atoms relaxed, at 0 K", "program": "dft", "known_error": "In our tests of r²SCAN on nine mostly stiff crystals without moments, the gap's dE/d ln V was on average 1.0 eV from the measured one and its dE/dP 7 meV per GPa, though a soft crystal's error per GPa can be many times that, and those tests say nothing of a magnet's slopes."}, "notes": ["The remaining notes are on the crystal's structure and ground state.", "In our tests on oxides, the gap in r²SCAN with a U missed measured ones by 0.5 eV on average, and was about as often too wide as too narrow.", "r²SCAN+U can choose the wrong magnetic order, or give one to a crystal that really has none."], "structure": {"cell": {"a": 14.047, "b": 6.94, "c": 10.158, "beta": 127.87}, "sites": [["Mn", "4c", 0.25, 0.25, 0], ["V", "4e", 0, 0.4785, 0.25], ["V", "8f", 0.1234, 0.0982, 0.1901], ["O", "4a", 0, 0, 0], ["O", "8f", 0.0742, 0.3299, 0.2011], ["O", "8f", 0.103, 0.3851, 0.9133], ["O", "8f", 0.1595, 0.0418, 0.8504], ["O", "8f", 0.237, 0.1235, 0.1865]], "relaxed_in": "r²SCAN+U (U = 1.7 eV on Mn and 1 eV on V)", "starting_structure": "a calculated one from the Alexandria database"}, "values": {"gap_slope_with_pressure_meV_per_GPa": -54.8, "gap_slope_with_log_volume_eV": 2.1, "least_direct_gap_slope_with_log_volume_eV": 2.1, "log_moment_slope_with_log_volume": 0.04, "hydrostatic_bulk_modulus_GPa": 38.3}, "ground_state": {"method": "r²SCAN+U", "program": "dft", "energy_above_hull_meV_per_atom": 10, "band_gap_eV": 1.39, "magnetic_order": "antiferromagnetic"}, "notes_on_the_results": {"notes": ["With 2% less and more volume (steps of 0.02 in ln V), and the shape and atoms relaxed, in the same magnetic order, the pressure changes by +0.78 and −0.75 GPa, which is a bulk modulus of 38.3 GPa. Each 1% of volume changes a by 0.47%, b by 0.07% and c by 0.50%, and the angles too.", "The r²SCAN+U gap changes by −43 meV when squeezed and by +41 meV when stretched, so dE/d ln V is 2.10 eV and dE/dP is −54.8 meV per GPa.", "The gap stays direct, so the least direct gap has nearly the same slope.", "The integral of the spin density's size, which is 0.33 μB per atom, changes by −0.09% when squeezed and by +0.09% when stretched, so d ln m/d ln V is 0.04."]}, "run_times": {"this_property": ["r²SCAN+U relaxation in a fixed cell, 9 runs (52 atoms, 54 k-points, spin-polarised): from 50 s (2 steps) to 9.7 min (6 steps) on 16 vCPUs, summing to 30 min.", "r²SCAN+U single point with band energies, 3 runs (52 atoms, 54 k-points, spin-polarised): from 43 s to 47 s (both of those: bands at 22 k-points) on 16 vCPUs (AMD EPYC), summing to 2.2 min.", "Together these used 8.6 vCPU-hours."]}}